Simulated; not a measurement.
{"step": "Ta(NH3)Br2* → Ta(NH3)Br* + Br*", "face": "ε-TaN(10-11)", "about": "Part of a network of reactions for the thermal atomic layer deposition of TaN on itself. The slab was cut from the crystal at rev-vdW-DF2's lattice (a = 5.210, c = 2.913 Å), and is 9.2 Å thick, with its lowest 58% of atoms held and N outermost. In rev-vdW-DF2 it had the lowest surface energy of 12 endings with the film's own formula, of 4 low-index faces that aren't polar, each in its smallest cell. In rev-vdW-DF2's tests of this slab with Cl, CO and an adatom, a finer k-mesh than the energies' moved an energy of adsorption by up to 0.02 eV (0.7%), a wider cell (where the site was the same) by 0.006 eV (0.3%), and more held layers by 0.03 eV (1.1%), where the percentages are of those energies' mean size. Vibrations are taken on a rigid slab, so by the reduced mass the stretch of a bond to one of its N, other than H's, can be a quarter or more too low. The film is taken to be this form of the crystal, though it may grow in another, or be amorphous.", "method": "Plane-wave PAW DFT in our DFT code. rev-vdW-DF2 made the structures and vibrations, from starts that learned potentials proposed, and r²SCAN+rVV10, optB88-vdW and RPBE are single points on those structures. optB88-vdW is close kin to rev-vdW-DF2, so their agreement shows little, and RPBE has no dispersion, so it binds large fragments too weakly. A star marks what is adsorbed. Each fragment is alone in its cell on a clean face, where a film that grows is crowded and rough. Energies are electronic, with no zero-point energy unless they say so. The slab is Ta48N48, with its lowest 56 atoms held, in a cell of 1.12 nm² by 25 Å, with a dipole correction. Its k-mesh is 2×2 shifted for structures and 3×3 shifted for energies, which are extrapolated from a Gaussian smearing of 0.2 eV. Each energy had a search for lower electronic states. rev-vdW-DF2's also tested for a magnet, and the other methods have spin only where it found one. Wavenumbers are with the slab held still, so by the reduced mass the stretch of a bond to one of its atoms is too low, by up to about half where that atom is much the lighter. Reactants and products are each at their lowest found, and apart, from runs that aren't among those timed here. Atoms count as bonded within 1.22 times the sum of their covalent radii plus 0.1 Å, and hollows of different stacking aren't told apart.", "search": "The learned potential PET-MAD began 18 scans and 40 guesses with the bonds half made, and refined the lowest, which it also tried at 24 other places. Another learned potential climbed from 32 copies of the lowest tops. DFT tried 3 of the lowest paths, and a lower one may exist. Moves between sites and conformers are taken to be faster than the step. One calculator jumped between all these structures, which is the likely cause of any warning on its trajectory's energy.", "known_errors": ["Against 15 barriers of small molecules on Ru, Rh, Ir and NiAl, derived from measurements (three are those of functionals that match molecular beams, one of them RPBE), the mean absolute error was 0.41 eV (46% of the mean size) in rev-vdW-DF2, 0.50 (55%) in r²SCAN+rVV10, 0.35 (39%) in optB88-vdW and 0.16 (18%) in RPBE. On average rev-vdW-DF2 put the 7 from the gas 0.56 eV (77%) too low, the 5 splittings on the surface 0.29 eV (31%) too low and the 3 recombinations 0.28 eV (22%) too high. In rev-vdW-DF2, 29 differences between them of over 0.2 eV (0.87 on average) were 58% off, and 86% had the right sign. So rev-vdW-DF2 missed our pass mark (0.2 eV and 25%, with differences under 50% off and 85% right in sign). RPBE met it. Trends between faces are barely tested. No measured case had a halogen, a precursor or a large ligand, or was on Mo or a silicide.", "In all 26 whole reactions that were checked against tabulated enthalpies (of metal halides, carbonyls and RuO₄), all four methods put the way from the gaseous precursor to the film too far uphill, by a mean 1.6 to 1.9 eV a molecule (47% to 57% of the mean size). Their spread doesn't show this error, and how it's shared among the steps is unknown.", "A random 162 steps were searched again on PET-MAD alone, about three times as hard and from another seed. In rev-vdW-DF2 its top was over 0.1 eV lower (about 14% of a typical barrier) in 24, and that much higher in 11. Only 10 of the lower ones were converged saddles that lead to the products, and those were at most 0.5 eV lower.", "As a test of the program alone, VASP made r²SCAN+rVV10 single points on the same structures for 1099 steps of smaller fragments without spin. Its barriers differed from our DFT code's by a mean 0.004 eV (0.6% of their mean size), and by at most 0.03."], "outcome": "The top is a saddle that was converged on DFT's forces, with a negative curvature along its mode. DFT relaxations from its two sides gave the structures before and after it. Those could stop at 0.05 eV/Å, so either may be a shelf and no true minimum.", "top_above_the_reactants_eV": {"rev-vdW-DF2": 0.1, "r²SCAN+rVV10": 0.11, "optB88-vdW": 0.06, "RPBE": 0.03, "range": "0.08 eV, of values near zero (0.05 eV without RPBE)"}, "reaction_energy_eV": {"rev-vdW-DF2": -0.33, "r²SCAN+rVV10": -0.4, "optB88-vdW": -0.37, "RPBE": -0.49, "range": "0.16 eV, 40% of their mean size (0.07 eV without RPBE)", "signs": "agree"}, "rates": {"about": "By transition-state theory, at kT/h over the highest in free energy of the top and the two sides, with no tunnelling, diffusion or count of equivalent paths. Where two fragments meet, a constant is per site, and is to be multiplied by both coverages. The adsorbate's atoms vibrate harmonically on a rigid slab, with imaginary modes and those under 50 cm⁻¹ raised to that, which understates the entropy of what is loosely bound.", "°C": [200, 300, 400], "forward": {"rev-vdW-DF2_zero_point_change_to_the_top_eV": -0.01, "rev-vdW-DF2_prefactor_over_the_top_at_300_°C_per_s": "4.3e+12", "log10_rate_constant_per_s": {"rev-vdW-DF2": [11.7, 11.9, 12.0], "r²SCAN+rVV10": [11.6, 11.8, 11.9], "optB88-vdW": [12.0, 12.1, 12.2], "RPBE": [12.4, 12.4, 12.5], "range": [0.8, 0.6, 0.6], "range_without_RPBE": [0.4, 0.3, 0.3]}}, "backward": {"rev-vdW-DF2_zero_point_change_to_the_top_eV": -0.01, "rev-vdW-DF2_prefactor_over_the_top_at_300_°C_per_s": "4.7e+12", "log10_rate_constant_per_s": {"rev-vdW-DF2": [8.2, 9.0, 9.6], "r²SCAN+rVV10": [7.3, 8.3, 8.9], "optB88-vdW": [8.1, 8.9, 9.5], "RPBE": [7.2, 8.2, 8.9], "range": [1.0, 0.8, 0.7], "range_without_RPBE": [0.9, 0.7, 0.7]}}}, "in_rev-vdW-DF2": {"apart": {"Ta(NH3)Br2*": "Ta to 2 N and 5 Ta; Br to 2 Ta; Br to 1 Ta", "Ta(NH3)Br*": "Ta to 2 N and 4 Ta", "Br*": "Br to 2 Ta"}, "along_the_path": {"before": {"eV_against_the_top_on_the_structures_mesh": -0.07, "parting_Ta1–Br3_Å": 2.74, "bonded": "Ta to 2 N and 5 Ta; Br to 1 Ta (×2)"}, "top": {"eV_against_the_top_on_the_structures_mesh": 0.0, "parting_Ta1–Br3_Å": 3.22, "bonded": "Ta to 2 N and 4 Ta; Br to 1 Ta (×2)"}, "after": {"eV_against_the_top_on_the_structures_mesh": -0.36, "parting_Ta1–Br3_Å": 4.43, "bonded": "Ta to 2 N and 4 Ta; Br to 1 Ta (×2)"}}, "at_the_top": {"bonds_to_the_slab_Å": {"Ta1–N(s)": [1.97, 2.09], "Ta1–Ta(s)": [2.68, 3.16, 3.24, 3.27], "Br2–Ta(s)": [2.86], "Br3–Ta(s)": [2.67]}, "own_bonds_Å": {"Ta1–Br2": 2.62, "Ta1–Br3": 3.22, "Ta1–N4": 2.31, "N4–H5": 1.02, "N4–H6": 1.03, "N4–H7": 1.03}, "bader_charge_e": 0.27, "bader_charges_e": {"Ta1": 1.46, "Br2": -0.61, "Br3": -0.65, "N4": -1.08, "H5": 0.39, "H6": 0.39, "H7": 0.39}, "work_function_eV": {"clean": 4.28, "with_it": 3.42}, "d_band_centre_of_the_bonded_atoms_when_clean_eV": 0.92, "largest_move_of_a_slab_atom_Å": 0.22, "wavenumbers_cm-1": "47i 22 27 45 62 78 87 117 143 148 170 212 351 557 601 1198 1586 1594 3331 3426 3445", "structure_Å": "Ta1 0.00 0.00 0.99; Br2 2.10 1.15 2.05; Br3 -2.70 1.46 1.96; N4 -0.26 -1.07 3.01; H5 -0.18 -0.47 3.83; H6 -1.16 -1.57 3.07; H7 0.48 -1.78 3.07; Ta(s) -1.32 -0.02 -1.35; Ta(s) 0.64 -2.61 -0.84; Ta(s) 0.62 2.60 -0.90; N(s) 0.72 0.57 -0.89; Ta(s) 2.81 -0.04 -0.46; N(s) -0.94 -1.54 0.18; Ta(s) -2.47 2.57 -0.46"}}, "run_times": ["a search for a fragment's poses with the learned potential PET-MAD (103 atoms): 752 s on 16 vCPUs (AMD EPYC).", "a search for a step's saddles with the learned potential PET-MAD (103 atoms): 956 s on 16 vCPUs (Intel Xeon).", "rev-vdW-DF2 search for a saddle and its ends in our DFT code, with the learned potential PET-MAD choosing the steps (103 atoms): 4,854 s on 16 vCPUs (Intel Xeon).", "rev-vdW-DF2 relaxation of a slab in our DFT code (96 atoms): 72 s on 16 vCPUs (AMD EPYC).", "rev-vdW-DF2 single point on a slab in our DFT code, with a search for lower electronic states, 3 runs (96 to 103 atoms): 51 to 1,028 s each on 16 vCPUs (AMD EPYC, Intel Xeon).", "r²SCAN+rVV10 single point on a slab in our DFT code, with a search for lower electronic states, 2 runs (96 to 103 atoms): 248 to 514 s each on 16 vCPUs (AMD EPYC, Intel Xeon).", "optB88-vdW single point on a slab in our DFT code, with a search for lower electronic states, 2 runs (96 to 103 atoms): 78 to 102 s each on 16 vCPUs (AMD EPYC).", "RPBE single point on a slab in our DFT code, with a search for lower electronic states, 2 runs (96 to 103 atoms): 97 to 153 s each on 16 vCPUs (Intel Xeon).", "searches for saddles and their ends with a learned potential, and not DFT (103 atoms): 22 s on one shared H100.", "rev-vdW-DF2 force constants of an adsorbate by finite differences in our DFT code, 2 runs (103 atoms): 622 to 792 s each on 16 vCPUs (Intel Xeon)."]}